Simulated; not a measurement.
{"formula": "NaZnF4", "space_group": "P2_1/c", "property": "orbital make-up of the electronic states", "method": {"name": "r²SCAN, with Löwdin's projections of the states", "program": "our DFT code", "known_error": "In our tests on 61 crystals, our DFT code and VASP agreed within 0.05 eV on a centre and 1 point on a share nine times in ten, but another choice of orbitals often changes a share by 10 to 60% of itself, and typically moves a centre by 0.1 eV, or by 0.3 for an early metal's d and 0.7 for a metal's p."}, "notes": ["Our DFT code projects the states on free atoms' orbitals, made orthogonal by Löwdin's method, and our own script averages over energy, so counts and shares are approximate.", "A shell's centre is the mean energy of the middle 80% of its filled states, over all its element's atoms, and its marks are the means around their 10% and 90% points. Its count includes its share of the bonds, so a formally empty shell has one too.", "What a shell has below the lowest energy that is counted, as in the 2s bands of N, O and F, is left out, so its count can be short.", "In our tests against measurement (in arXiv:1505.05245 and arXiv:2007.11150), r²SCAN put the d states of Zn and Cd 1.6 to 3.2 eV too high.", "Energies are from the valence-band top, and states are counted down to −12 eV, or −17 for Zn 3d. A shell may have gaps between its marks, so its centre is a mean and needn't be a level. Weight in a distant band can pull a mark far out, and the centre too.", "The shares of the highest filled and the lowest empty state are means over any states that are degenerate with them. Those within 0.3 eV can differ, since a flatter band nearby can outweigh that state.", "The rest of the states lies in shells that aren't named, such as most elements' outer s, or in no orbital, as between the atoms. Most metals' empty p shells aren't projected on, so their neighbours' counts and shares take in part of that weight.", "The remaining notes are on the crystal's structure and ground state.", "r²SCAN can choose the wrong magnetic order, or give one to a crystal that really has none."], "structure": {"cell": {"a": 5.657, "b": 4.902, "c": 5.698, "beta": 107.35}, "sites": [["Na", "2a", 0, 0, 0], ["Zn", "2d", 0.5, 0, 0.5], ["F", "4e", 0.1852, 0.1408, 0.3901], ["F", "4e", 0.3832, 0.7255, 0.6681]], "relaxed_in": "r²SCAN", "starting_structure": "a calculated one from the Alexandria database"}, "values": {"filled_shells": {"Zn 3d": {"electrons_per_atom": 9.6, "centre_eV": -4.43, "lower_mark_eV": -5.5, "upper_mark_eV": -1.7}, "F 2p": {"electrons_per_atom": 5.7, "centre_eV": -1.47, "lower_mark_eV": -4.1, "upper_mark_eV": -0.3}}, "shares_within_0.3_eV_of_the_valence_band_top_percent": {"F 2p": 85, "Zn 3d": 14, "the rest": 1}, "shares_within_0.3_eV_of_the_conduction_band_bottom_percent": {"F 2p": 71, "Zn 3d": 28, "the rest": 1}, "shares_of_the_highest_filled_state_percent": {"F 2p": 88, "Zn 3d": 11, "the rest": 1}, "shares_of_the_lowest_empty_state_percent": {"F 2p": 70, "Zn 3d": 28, "the rest": 2}, "other_spins_edge_below_the_valence_band_top_eV": 0.03, "other_spins_edge_above_the_conduction_band_bottom_eV": 6.43, "top_and_bottom_have_opposite_spins": false}, "ground_state": {"method": "r²SCAN", "program": "our DFT code", "energy_above_hull_meV_per_atom": 19, "magnetic_order": "ferromagnetic"}, "notes_on_the_results": {"notes": ["The remaining notes are on the crystal's structure and ground state.", "At its size, the gap in r²SCAN is typically 20 to 40% too narrow, by our tests, and can be under half the real one."]}, "run_times": {"this_property": ["Our DFT code, r²SCAN single point with density of states (12 atoms, 6×6×6 k-mesh, 1,320-point k-mesh for the density of states, spin-polarised): 63 s on 16 vCPUs (Intel Xeon)."]}}